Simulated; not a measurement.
{"formula": "Tl2MnNp2S6", "space_group": "C2/m", "property": "effective masses", "method": {"name": "r²SCAN+rVV10 without spin–orbit coupling or phonons, as the bare bands' conductivity masses, averaged over each edge's carriers at 300 K", "program": "The DFT code and BoltzTraP2 26.3.1"}, "notes": ["A carrier's mass is the harmonic mean over directions.", "The distance to the next band is the least at one k-point, among the states within 0.1 eV of the edge.", "The masses are averaged over magnetic domains.", "The moments are held in their order, which a real crystal may have lost at 300 K. Another order, even of nearly the same energy, can halve or double a heavy mass.", "In reality an actinide's 5f bands are much changed by spin–orbit coupling and by correlation, which are left out, so the figures for any edge that is made of them are only a rough guide.", "The remaining notes are on the crystal's structure and ground state.", "A partly filled 5f shell has several states in r²SCAN, and a calculation can end in one that is up to 0.1 eV per atom above the lowest, with another gap and another ranking of the magnetic orders.", "The ground state's moments on neptunium are the spins alone, without the orbital moments that spin–orbit coupling brings. The real moments on neptunium, and their order, may be quite different, or they may vanish.", "r²SCAN puts the filled 5f levels of neptunium too high and the empty ones too low, so the real gap may be much wider than r²SCAN's.", "r²SCAN+rVV10 can choose the wrong magnetic order, or give one to a crystal that really has none."], "caution": "Some of these results are doubtful; see the notes after them.", "values": {"electron_mass_mₑ": 18, "electron_masses_by_direction_mₑ": {"at 2° from a": 12, "along b": 16, "at 2° from the normal to the ab plane": 47}, "electron_density_of_states_mass_mₑ": 13, "effective_density_of_conduction_states_at_300_K_per_cm3": 1.2e+21, "distance_to_the_next_conduction_band_of_its_spin_eV": 0.0, "hole_mass_mₑ": 4.7, "hole_masses_by_direction_mₑ": {"at 2° from [101]": 3.3, "along b": 5.2, "at 7° from [10−1]": 6.8}, "hole_density_of_states_mass_mₑ": 6.2, "effective_density_of_valence_states_at_300_K_per_cm3": 3.9e+20, "distance_to_the_next_valence_band_of_its_spin_eV": 0.1}, "structure": {"cell": {"a": 6.754, "b": 11.692, "c": 7.806, "beta": 106.55}, "sites": [["Tl", "4g", 0, 0.1655, 0], ["Mn", "2c", 0, 0, 0.5], ["Np", "4h", 0, 0.3337, 0.5], ["S", "4i", 0.2581, 0, 0.3092], ["S", "8j", 0.2297, 0.1657, 0.6958]], "relaxed_in": "r²SCAN+rVV10", "starting_structure": "a calculated one from the Alexandria database"}, "ground_state": {"method": "r²SCAN+rVV10", "program": "dft", "energy_above_hull_meV_per_atom": 56, "magnetic_order": "antiferromagnetic"}, "notes_on_the_results": {"notes": ["The gap of these bands, 0.89 eV, is well under HSE06's, 2.00, so their edges may be other states than the real ones, or have other shapes.", "The magnetic cell is twice as large as the crystal's primitive cell. That folds the bands, so the next band can be the same one, brought from another wavevector."], "on_the_method": {"known_error": "We have no test on magnets or on bands as narrow as its electrons' and holes', whose masses depend strongly on the functional, and whose real carriers often hop as small polarons."}}, "run_times": {"this_property": ["r²SCAN+rVV10 single point with band energies, 6 runs (22 atoms, 84 k-points, spin-polarised): from 9.2 min (bands at 46 k-points) to 23 min (bands at 320 k-points) on 16 vCPUs (Intel Xeon), summing to 90 min.", "BoltzTraP2, band interpolation and Boltzmann transport (22 atoms, 22 bands, 402 irreducible k-points): 7 s on 4 vCPUs (AMD EPYC).", "Together these used 24 vCPU-hours."]}}